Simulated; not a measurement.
{"formula": "ZrGeO4", "space_group": "I4_1/a", "property": "relaxed structure and ground state", "method": {"name": "r²SCANh", "program": "dft", "in_general": "The crystal is relaxed with density functional theory in a plane-wave PAW code, using r²SCANh, a hybrid of r²SCAN with a tenth of exact exchange, with spin. DFT starts from a learned potential's guess (PET-MAD or PET-OMat) where that lies near the starting structure, and from the starting structure too where the guess goes far. A few collinear magnetic orders are tried wherever a moment survives, and the relaxation keeps the starting symmetry unless such an order lowers it. All this is at 0 K, for perfectly ordered crystals, without zero-point energy, spin–orbit coupling, a Hubbard U or long-range dispersion forces. Here r²SCAN relaxes each crystal first and searches its magnetic orders. r²SCANh then relaxes it again on a coarser k-mesh, and its energy is corrected to the usual mesh by the change that r²SCAN shows between the two. That leaves an error of about 2 meV per atom in an insulator, and up to 20 in a metal. Where both functionals give a crystal no moments and a gap of over 0.15 eV, and r²SCAN shows that the coarser mesh displaces its structure, that is corrected in the same way."}, "structure": {"origin_choice": 2, "cell": {"a": 4.86, "c": 10.561}, "sites": [["Zr", "4a", 0, 0.25, 0.125], ["Ge", "4b", 0, 0.25, 0.625], ["O", "16f", 0.1715, 0.0164, 0.2935]], "relaxed_in": "r²SCANh", "starting_structure": "a measured one from the Crystallography Open Database", "before_relaxation": {"space_group": "I4_1/a", "origin_choice": 2, "cell": {"a": 4.866, "c": 10.55}, "sites": [["Zr", "4a", 0, 0.25, 0.125], ["Ge", "4b", 0, 0.25, 0.625], ["O", "16f", 0.1726, 0.0164, 0.2928]]}}, "values": {"volume_Å3_per_atom": 10.39, "density_g_per_cm3": 6.07, "formation_energy_eV_per_atom": -2.828, "band_gap_eV": 5.59, "least_direct_gap_eV": 5.74, "magnetic_order": "none"}, "measured": ["Measured at an unlisted temperature: a = 4.866 Å and c = 10.550 Å (Ennaciri et al., Materials Research Bulletin 19, 793, 1984; COD 1542115). The relaxed volume is 0.1% smaller. In the measured cell, the relaxed fractional coordinates put every atom within 0.01 Å of its measured place."], "notes_on_the_results": {"notes": ["Relaxed ZrGeO₄: space group I4_1/a, 12 atoms in the primitive cell, 10.39 Å³ per atom, 6.07 g/cm³", "Neighbours: Zr has 8 O (4 at 2.14 and 4 at 2.27 Å) [ZrO₈ triangular dodecahedron]. Ge has 4 O at 1.76 Å [GeO₄ tetrahedron, angles 104 to 122°]. O has 1 Ge at 1.76 Å and 2 Zr at 2.14 and 2.27 Å. The shortest Zr–Ge distance is 3.44 Å, Zr–Zr 3.59 Å and Ge–Ge 3.59 Å.", "Formation energy: −2.828 eV per atom, from ω-Zr (space group P6/mmm; r²SCANh puts this form 13 meV per atom lower than hcp Zr), Ge (space group Fd-3m) and O₂ molecules.", "Magnetism: no moments.", "r²SCAN had relaxed the crystal to 10.48 Å³ per atom.", "Band gap (r²SCANh): 5.59 eV, indirect, from Γ to a point near k = (0.55, 0.14, 0). The least direct gap is 5.74 eV, at a point near k = (0.58, 0.12, 0.06). On this structure r²SCAN's gap is 4.65 eV, and its least direct gap is 4.79 eV. Here k is in the reciprocal axes of the conventional cell."]}, "run_times": {"this_calculation": ["r²SCAN single point, 4 runs (12 atoms): from 5 s (32 k-points) to 26 s (288 k-points) on 4 vCPUs (Intel Xeon), summing to 55 s.", "r²SCAN relaxation (12 atoms, 75 k-points, 5 steps): 9 s on 4 vCPUs (Intel Xeon).", "r²SCANh relaxation (12 atoms, 32 k-points, 5 steps): 19 s on 16 vCPUs (AMD EPYC).", "r²SCAN single point with band energies, 3 runs (12 atoms, 75 k-points): from 7 s (bands at 19 k-points) to 11 s (bands at 30 k-points) on 4 vCPUs (Intel Xeon), summing to 29 s.", "r²SCANh single point with band energies (12 atoms, 4×4×4 k-mesh, bands at 4 k-points): 25 s on 16 vCPUs (Intel Xeon).", "Together these used 18 vCPU-minutes."]}}